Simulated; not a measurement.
{"formula": "Ag2AuF8", "space_group": "C2/m", "property": "plasma frequency and Fermi velocity", "method": {"name": "r²SCAN", "program": "The DFT code and BoltzTraP2 26.3.1", "known_error": "In our tests on 28 metals, its plasma frequencies missed the measured ones by 13% in the median and were mostly too high, most of all in the magnets Fe and FeSn, at 1.7 and 2.6 times the measured."}, "notes": ["BoltzTraP2 interpolated the bands from 1008 irreducible k-points. The sums over the Fermi surface are at 300 K, without spin–orbit coupling. The plasma frequency is Drude's, unscreened. All electrons are taken to have one mean free path λ, which isn't calculated. Correlations that make electrons heavier are left out."], "caution": "The crystal's structure or ground state is in some doubt; see the notes after the results.", "structure": {"cell": {"a": 10.054, "b": 7.391, "c": 4.304, "beta": 93.22}, "sites": [["Ag", "4i", 0.3761, 0, 0.7346], ["Au", "2a", 0, 0, 0], ["F", "4i", 0.1625, 0, 0.7623], ["F", "4i", 0.3927, 0, 0.2402], ["F", "8j", 0.0882, 0.1919, 0.2431]], "relaxed_in": "r²SCAN", "starting_structure": "a calculated one from the Alexandria database"}, "values": {"plasma_frequency_eV": 2.08, "rms_fermi_velocity_1e5_m_per_s": 3.52, "resistivity_times_mean_free_path_1e-16_ohm_m2": 40.3, "lowest_plasma_frequency_eV": 0.91, "highest_plasma_frequency_eV": 3.11, "resistivity_times_mean_free_path_along_best_axis_1e-16_ohm_m2": 19.1, "resistivity_times_mean_free_path_along_worst_axis_1e-16_ohm_m2": 172}, "ground_state": {"method": "r²SCAN", "program": "dft", "energy_above_hull_meV_per_atom": 44, "magnetic_order": "none"}, "notes_on_the_results": {"notes": ["The plasma frequency is 3.11 eV at 3° from c, 1.58 at 3° from the normal to the bc plane and 0.91 along b, with a root mean square of 2.08. On their own k-mesh, these sums have 0.19 states per eV and atom at the Fermi level.", "The resistivity times λ is 19.1 × 10⁻¹⁶ Ω m² along c, 61.9 normal to the bc plane and 172 along b, with a harmonic mean of 40.3.", "The remaining notes are on the crystal's structure and ground state.", "The ground state's Fermi level lies about 0.4 eV below a gap of about 0.3 eV, with 1 hole between them for every 11 atoms.", "By the formula's charges, there are holes on its Ag or its anions, which r²SCAN may spread too far. So the real crystal may have moments or a gap, as most other salts with such holes do in our calculations."]}, "run_times": {"this_property": ["r²SCAN single point with band energies, 5 runs (11 atoms, 288 k-points): from 9 s (bands at 150 k-points) to 27 s (bands at 1,008 k-points) on 16 vCPUs (AMD EPYC), summing to 84 s.", "BoltzTraP2, band interpolation and Boltzmann transport, 3 runs (11 atoms, 2 bands): from 3 s (150 irreducible k-points) to 6 s (1,008 irreducible k-points) on 4 vCPUs (AMD EPYC), summing to 13 s.", "Together these used 23 vCPU-minutes."]}}